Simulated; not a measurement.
{"formula": "BaCuBS3", "space_group": "C2/m", "property": "orbital make-up of the electronic states", "method": {"name": "r²SCAN, with Löwdin's projections of the states", "program": "our DFT code", "known_error": "In our tests on 61 crystals, our DFT code and VASP agreed within 0.05 eV on a centre and 1 point on a share nine times in ten, but another choice of orbitals often changes a share by 10 to 60% of itself, and typically moves a centre by 0.1 eV, or by 0.3 for an early metal's d and 0.7 for a metal's p."}, "notes": ["Our DFT code projects the states on free atoms' orbitals, made orthogonal by Löwdin's method, and our own script averages over energy, so counts and shares are approximate.", "A shell's centre is the mean energy of the middle 80% of its filled states, over all its element's atoms, and its marks are the means around their 10% and 90% points. Its count includes its share of the bonds, so a formally empty shell has one too.", "Energies are from the valence-band top, and states are counted down to −12 eV, or −17 for Ba 5p, B 2p and S 3p. A shell may have gaps between its marks, so its centre is a mean and needn't be a level. Weight in a distant band can pull a mark far out, and the centre too.", "The shares of the highest filled and the lowest empty state are means over any states that are degenerate with them. Those within 0.3 eV can differ, since a flatter band nearby can outweigh that state.", "The rest of the states lies in shells that aren't named, such as most elements' outer s, or in no orbital, as between the atoms. Most metals' empty p shells aren't projected on, so their neighbours' counts and shares take in part of that weight.", "The empty d shell of Ba is projected on for the shares, and not for the counts.", "The d shell of Ba is wide enough to take in part of the neighbours' states, so its weight in the filled states can be too high.", "These states are calculated without spin–orbit coupling, which would split Ba 5p.", "The remaining notes are on the crystal's structure and ground state.", "r²SCAN puts Cu's and Ag's filled d levels too high, so such a compound's gap is typically 0.6 to 1.1 eV too narrow, and can close."], "structure": {"cell": {"a": 11.604, "b": 6.554, "c": 7.666, "beta": 114.52}, "sites": [["Ba", "4i", 0.199, 0, 0.7163], ["Cu", "4g", 0, 0.2028, 0], ["B", "4i", 0.4609, 0, 0.2524], ["S", "4i", 0.2924, 0, 0.1748], ["S", "8j", 0.0528, 0.2594, 0.2999]], "relaxed_in": "r²SCAN", "starting_structure": "a calculated one from the Alexandria database"}, "values": {"filled_shells": {"Ba 5p": {"electrons_per_atom": 6.0, "centre_eV": -12.57, "lower_mark_eV": -13.3, "upper_mark_eV": -12.1}, "Cu 3d": {"electrons_per_atom": 9.7, "centre_eV": -1.79, "lower_mark_eV": -3.3, "upper_mark_eV": -0.9}, "B 2p": {"electrons_per_atom": 2.3, "centre_eV": null, "lower_mark_eV": null, "upper_mark_eV": -2.5}, "S 3p": {"electrons_per_atom": 4.8, "centre_eV": -2.84, "lower_mark_eV": -5.7, "upper_mark_eV": -0.8}}, "shares_within_0.3_eV_of_the_valence_band_top_percent": {"S 3p": 56, "Cu 3d": 34, "Ba 5d": 3, "B 2p": 1, "the rest": 7}, "shares_within_0.3_eV_of_the_conduction_band_bottom_percent": {"B 2p": 34, "S 3p": 15, "Ba 5d": 14, "Cu 3d": 1, "the rest": 36}, "shares_of_the_highest_filled_state_percent": {"S 3p": 51, "Cu 3d": 38, "Ba 5d": 3, "the rest": 8}, "shares_of_the_lowest_empty_state_percent": {"B 2p": 31, "Ba 5d": 19, "S 3p": 14, "Cu 3d": 1, "the rest": 35}}, "ground_state": {"method": "r²SCAN", "program": "our DFT code", "energy_above_hull_meV_per_atom": 44, "magnetic_order": "none"}, "notes_on_the_results": {"notes": ["Part of B 2p lies far down, among the s bands, which pull its lower mark down to −13.2 eV, and can pull its centre too, which comes out at −6.79 eV, so neither is given as a value.", "The highest energy at which Ba 5p holds most of the states is −11.92 eV, and the next band begins 4.70 eV above that."]}, "run_times": {"this_property": ["Our DFT code, r²SCAN single point with density of states, 2 runs (12 atoms, 100 k-points, 968-point k-mesh for the density of states): 24 to 35 s each on 16 vCPUs (AMD EPYC).", "Of these, the runs added for the analysis of the shells (methods run: r²SCAN) used 6.4 vCPU-minutes.", "Of these, the runs added for the analysis of the band edges (methods run: r²SCAN) used 9.3 vCPU-minutes.", "A calculation may also rest on runs that weren't added for it."]}}